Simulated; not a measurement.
{"formula": "Cs2HfMo3O12", "space_group": "C2/c", "property": "Bader charges", "method": {"name": "r²SCAN, with Bader's analysis of the density", "program": "our DFT code", "known_error": "In our tests on over 100 crystals, our DFT code's and VASP's mean charges of an element differed by 0.01 e in the median, and by about 0.3 e at most, in perchlorates, where our DFT code's match a calculation with all the electrons."}, "notes": ["Sites are numbered by element in the order of the structure's list, and are given only where an element's atoms differ by 0.05 e or more.", "A Bader charge is not an oxidation state: in a salt it's usually smaller, and in an alloy it also counts how the atoms share the space.", "Our own script averages the atoms' charges, and gives any maximum of the density on a bond between two like atoms of a non-metal or metalloid to those atoms.", "The values leave out spin–orbit coupling.", "The remaining notes are on the crystal's structure and ground state.", "In a wide-gap oxide of Ti, V, Nb, Ta, Mo or W, the gap in r²SCAN is typically 0 to 15% below the measured edge of absorption, by our tests."], "structure": {"cell": {"a": 19.428, "b": 6.987, "c": 10.799, "beta": 105.46}, "sites": [["Cs", "8f", 0.1665, 0.4666, 0.065], ["Hf", "4a", 0, 0, 0], ["Mo", "4e", 0, 0.613, 0.25], ["Mo", "8f", 0.1306, 0.096, 0.3201], ["O", "8f", 0.0104, 0.2407, 0.8928], ["O", "8f", 0.0741, 0.4689, 0.2693], ["O", "8f", 0.0766, 0.1392, 0.4319], ["O", "8f", 0.0806, 0.0986, 0.1515], ["O", "8f", 0.1657, 0.1306, 0.8532], ["O", "8f", 0.2032, 0.2474, 0.3469]], "relaxed_in": "r²SCAN", "starting_structure": "a calculated one from the Open Quantum Materials Database"}, "values": {"mean_charges_e": {"Cs": 0.92, "Hf": 2.8, "Mo": 2.72, "O": -1.07}, "charges_of_unlike_sites_e": {"O1": -1.17, "O2": -0.97, "O3": -1.16, "O4": -1.17, "O5": -0.96, "O6": -0.96}, "mean_basin_volumes_Å3": {"Cs": 36.9, "Hf": 10.0, "Mo": 11.0, "O": 18.1}}, "ground_state": {"method": "r²SCAN", "program": "our DFT code", "energy_above_hull_meV_per_atom": 0, "magnetic_order": "none"}, "notes_on_the_results": {"notes": ["The basins leave out 5% of the cell, where the density is under 0.001 electrons per bohr³."]}, "run_times": {"this_property": ["Our DFT code, r²SCAN single point with Bader charges (36 atoms, 72 k-points): 33 s on 16 vCPUs (AMD EPYC)."]}}